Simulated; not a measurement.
{"material": "Pnma PtSi(100) on I4/m Zr₅Te₄(110)", "family": "joints between two conductors", "design": {"substrate": "Zr5Te4", "film": "PtSi", "fit": 1}, "method": "One abrupt interface between two stoichiometric slabs in vacuum, at 0 K, with the film strained to the substrate. Indices are on the axes of each space group's standard setting. Each crystal was relaxed beforehand in r²SCAN+rVV10 in VASP. The learned potential PET-MAD ranked its faces and endings, and with D3 chose the arrangement, and but for magnetic metals and some other magnets set the film's thinning and inner displacements and each slab's far face, which DFT holds as they are. r²SCAN+rVV10 in our DFT code (PAW, 480 eV, dipole correction) relaxed up to 6 Å on each side of the interface, and the same atoms of each slab alone, for up to three pairs of endings. The values are those of the pair with the highest work of separation less the cost of its two cuts, which is the potential's less what the bare slabs gain in DFT.", "check_against_measurements": {"summary": "The works were compared with published values for 30 pairs. The 6 pairs of solid elements, whose values rest on estimated surface energies, were 0.27 J/m² off (root mean square), but the 24 of a metal on a carbide, nitride or boride, mostly measured as liquid drops and then raised by 28% (the median by which the solid metals' calculated surface energies exceed their liquids' measured surface tensions), were 1.3 J/m² too high on average, and their differences hardly beat predicting none (1.15 against 1.26 J/m²). The work functions of 41 faces, nearly all of elements, were 0.31 eV off, and 0.11 eV too low on average. Works between other compounds, and the distance, are unchecked. About a fifth of the library was added after this comparison: most of its magnets, ordered alloys and semimetals, every crystal of over 24 atoms, and those with Pr, Nd or a noble gas.", "properties": {"work of separation": {"bar": "missed, with an error in a change of 1.18 J/m², against a bar of 0.45 and 1.44 for predicting no change", "least_change_taken_as_resolved": "1.45 J/m²"}, "contact potential": {"bar": "missed, with an error in a change of 0.41 eV, against a bar of 0.30 and 0.82 for predicting no change", "least_change_taken_as_resolved": "0.45 eV"}}}, "warnings": ["Nothing tests how far the two crystals would react in time, or whether this interface could be grown. Other faces, endings or oxygen contents can give very different values."], "substrate": {"formula": "Zr5Te4", "space_group": "I4/m", "lattice_lengths_A": [10.804, 10.804, 3.87], "face": "(110)", "cells_in_the_ending": 1, "outer_planes_before_relaxing": "ZrTe, Te at 0.8 Å, Zr at 2.1 Å, Zr at 2.5 Å", "on_the_relaxed_bare_face": "each element's outermost atom lies at a depth of 0.0 Å for Te and 0.4 Å for Zr", "bare_work_function_eV": 3.61}, "film": {"formula": "PtSi", "space_group": "Pnma", "lattice_lengths_A": [5.611, 3.606, 5.932], "face": "(100)", "cells_in_the_ending": 1, "outer_planes_before_relaxing": "Si, Pt₂ at 1.0 Å, Si at 2.0 Å, Si at 2.8 Å", "on_the_relaxed_bare_face": "each element's outermost atom lies at a depth of 0.0 Å for Si and 0.8 Å for Pt", "note": "The lattice lengths are the unstrained crystal's, and the bare levels the strained film's.", "bare_work_function_eV": 5.12}, "fit": "7 cells of PtSi(100) on 5 of Zr₅Te₄(110), with [031] along [1-15], in 147.8 Å² and 230 atoms; the film is strained by +0.8% and −2.1% in the plane and +0.9% along its normal", "values": {"work_of_separation_J_per_m2": 1.48, "shortest_distance_across_A": 2.58, "contact_potential_eV": 1.52}, "standard_errors": {}, "definitions": {"work_of_separation_J_per_m2": "The energy to part the interface into two relaxed slabs, with the film still strained.", "shortest_distance_across_A": "The shortest distance between an atom of the substrate and one of the film.", "contact_potential_eV": "The film's work function less the substrate's, on the bare faces that join."}, "search": ["the learned potential PET-MAD, with D3's dispersion, relaxed 32 placings, and has a work of separation of 1.59 J/m² for this one", "Zr₅Te₄ ends, before relaxing and in one cell of its face, in ZrTe, Te at 0.8 Å, Zr at 2.1 Å, Zr at 2.5 Å", "PtSi ends, before relaxing and in one cell of its face, in Si, Pt₂ at 1.0 Å, Si at 2.0 Å, Si at 2.8 Å"], "other_endings": [], "bonding": "shortest distance across 2.58 Å (Si–Zr, the film's atom first); contacts within 1.17 times their covalent radii and 0.7 Å of both atoms' shortest: Si–Zr 4.7 per nm² at 2.58–3.06 Å, Si–Te 0.7 per nm² at 2.64 Å, Pt–Zr 4.1 per nm² at 2.79–3.34 Å, Pt–Te 0.7 per nm² at 3.11 Å", "structure": {"cell_A": [[-9.674, -7.64, 0.0], [9.674, -7.64, 0.0], [0.0, 0.0, 40.96]], "symbols": "Te Zr Te Zr Zr Zr Te Zr Te Te Zr Te Zr Zr Zr Te Zr Te Te Zr Te Zr Zr Zr Te Zr Te Te Zr Te Zr Zr Zr Te Zr Te Te Zr Te Zr Zr Zr Te Zr Te Te Zr Te Zr Zr Zr Te Zr Te Te Zr Te Zr Zr Zr Te Zr Te Te Zr Te Zr Zr Zr Te Zr Te Te Zr Te Zr Zr Zr Te Zr Te Te Zr Te Zr Zr Zr Te Zr Te Si Pt Pt Si Si Pt Pt Si Si Pt Pt Si Si Pt Pt Si Si Pt Pt Si Si Pt Pt Si Si Pt Pt Si Si Pt Pt Si Si Pt Pt Si Si Pt Pt Si Si Pt Pt Si Si Pt Pt Si Si Pt Pt Si Si Pt Pt Si Si Pt Pt Si Si Pt Pt Si Si Pt Pt Si Si Pt Pt Si Si Pt Pt Si Si Pt Pt Si Si Pt Pt Si Si Pt Pt Si Si Pt Pt Si Si Pt Pt Si Si Pt Pt Si Si Pt Pt Si Si Pt Pt Si Si Pt Pt Si Si Pt Pt Si Si Pt Pt Si Si Pt Pt Si Si Pt Pt Si Si Pt Pt Si Si Pt Pt Si Si Pt Pt Si", "substrate_atoms": 90, "positions_from_the_learned_potential_A": [[-1.94, -5.96, 6.53], [7.74, -8.09, 6.89], [5.8, -10.21, 7.31], [-3.87, -5.2, 8.62], [-5.8, -7.65, 9.14], [-1.93, -2.46, 9.54], [-1.93, -5.1, 10.84], [-3.87, -7.19, 11.56], [5.8, -9.4, 11.63], [-3.87, -5.88, 14.18], [5.8, -8.09, 14.26], [-1.94, -2.55, 14.95], [-1.95, -5.2, 16.3], [-3.89, -7.61, 16.69], [5.79, -10.14, 17.11], [-3.93, -5.13, 18.52], [-1.84, -7.05, 19.25], [-1.97, -1.86, 19.18], [1.93, -5.96, 6.53], [-7.74, -8.09, 6.89], [-0.0, -2.58, 7.31], [0.0, -5.2, 8.62], [-1.94, -7.65, 9.14], [1.94, -2.46, 9.54], [1.93, -5.1, 10.84], [-0.0, -7.19, 11.56], [0.0, -1.76, 11.63], [-0.0, -5.88, 14.18], [-0.0, -0.45, 14.26], [1.92, -2.54, 14.91], [2.01, -5.17, 16.26], [0.05, -7.62, 16.72], [0.01, -2.42, 17.12], [0.09, -5.03, 18.43], [1.96, -7.09, 19.53], [2.04, -1.73, 19.1], [-5.81, -5.96, 6.53], [3.87, -8.09, 6.89], [1.93, -10.21, 7.31], [1.94, -12.84, 8.62], [-0.0, -0.01, 9.14], [3.87, -10.1, 9.54], [-5.8, -5.1, 10.84], [-7.74, -7.19, 11.56], [1.93, -9.4, 11.63], [1.93, -13.52, 14.18], [1.93, -8.09, 14.26], [3.85, -10.18, 14.95], [-5.8, -5.19, 16.26], [-7.74, -7.61, 16.72], [1.85, -10.11, 17.11], [1.91, -12.73, 18.41], [-5.92, -7.05, 19.82], [3.8, -9.44, 19.08], [5.8, -5.96, 6.53], [-3.87, -8.09, 6.89], [-5.81, -10.21, 7.31], [3.87, -5.2, 8.62], [1.93, -7.65, 9.14], [-3.87, -10.1, 9.54], [5.8, -5.1, 10.84], [3.87, -7.19, 11.56], [-5.8, -9.4, 11.63], [3.87, -5.88, 14.18], [-5.8, -8.09, 14.26], [-3.83, -10.19, 14.95], [5.82, -5.21, 16.31], [3.87, -7.61, 16.72], [-5.79, -10.14, 17.04], [3.91, -5.1, 18.52], [5.83, -7.26, 19.47], [-3.91, -9.28, 19.11], [-0.0, -13.6, 6.53], [-0.0, -8.09, 6.89], [-1.94, -10.21, 7.31], [-1.93, -12.84, 8.62], [5.8, -7.65, 9.14], [0.0, -10.1, 9.54], [-0.0, -12.74, 10.84], [7.74, -7.19, 11.56], [-1.93, -9.4, 11.63], [-1.93, -13.52, 14.18], [-1.93, -8.09, 14.26], [-0.04, -10.19, 14.93], [-0.03, -12.84, 16.29], [7.73, -7.66, 16.76], [-1.9, -10.08, 17.19], [-1.93, -12.77, 18.55], [-0.01, -14.88, 19.54], [0.03, -9.34, 19.29], [1.25, -11.57, 34.43], [-0.67, -12.7, 33.59], [-2.23, -10.2, 33.48], [-4.09, -11.35, 32.61], [-0.59, -10.79, 31.79], [-0.02, -12.94, 30.72], [-2.73, -9.99, 30.64], [-2.16, -12.14, 29.76], [1.26, -11.57, 28.89], [-0.69, -12.7, 27.92], [-2.12, -10.2, 27.86], [-4.07, -11.32, 26.89], [-0.63, -10.75, 26.03], [-0.07, -12.9, 25.11], [-2.78, -9.95, 25.11], [-2.2, -12.13, 24.01], [1.22, -11.57, 23.1], [-0.66, -12.8, 22.23], [-2.15, -10.3, 22.33], [-4.09, -11.31, 21.31], [-4.28, -9.38, 34.43], [3.48, -2.88, 33.59], [-7.75, -8.02, 33.48], [0.05, -1.52, 32.61], [-6.12, -8.61, 31.79], [-5.55, -10.76, 30.72], [-8.26, -7.8, 30.64], [1.98, -2.32, 29.76], [-4.27, -9.39, 28.89], [3.46, -2.88, 27.92], [-7.65, -8.02, 27.86], [0.08, -1.5, 26.89], [-6.17, -8.6, 26.05], [-5.61, -10.73, 25.14], [-8.31, -7.79, 25.08], [1.9, -2.3, 23.97], [-4.27, -9.43, 23.22], [3.51, -2.88, 22.29], [-7.59, -7.95, 22.28], [0.21, -1.6, 21.42], [-0.14, -14.84, 34.43], [7.63, -8.34, 33.59], [6.07, -5.83, 33.48], [4.2, -6.98, 32.61], [7.7, -6.43, 31.79], [8.27, -8.57, 30.72], [5.56, -5.62, 30.64], [6.13, -7.77, 29.76], [-0.12, -14.85, 28.89], [7.6, -8.34, 27.92], [6.17, -5.83, 27.86], [4.22, -6.95, 26.89], [7.65, -6.39, 26.04], [8.22, -8.53, 25.09], [5.52, -5.58, 24.99], [6.15, -7.7, 24.05], [-0.07, -14.84, 23.23], [7.74, -8.22, 22.21], [6.07, -5.85, 22.08], [4.09, -6.99, 21.38], [4.01, -5.02, 34.43], [2.1, -6.15, 33.59], [0.54, -3.65, 33.48], [-1.33, -4.8, 32.61], [2.17, -4.24, 31.79], [2.75, -6.39, 30.72], [0.03, -3.44, 30.64], [0.6, -5.59, 29.76], [4.02, -5.03, 28.89], [2.08, -6.15, 27.92], [0.65, -3.65, 27.86], [-1.3, -4.77, 26.89], [2.1, -4.19, 26.02], [2.68, -6.33, 25.11], [-0.05, -3.38, 25.02], [0.52, -5.54, 24.05], [3.98, -5.01, 23.14], [2.07, -6.23, 22.29], [0.47, -3.8, 22.14], [-1.48, -4.82, 21.14], [-1.52, -2.84, 34.43], [-3.43, -3.97, 33.59], [4.68, -9.11, 33.48], [2.82, -10.25, 32.61], [6.32, -9.7, 31.79], [-2.78, -4.21, 30.72], [4.18, -8.9, 30.64], [4.75, -11.05, 29.76], [-1.51, -2.84, 28.89], [-3.45, -3.97, 27.92], [4.79, -9.11, 27.86], [2.84, -10.23, 26.89], [6.3, -9.68, 26.05], [-2.84, -4.2, 25.14], [4.15, -8.87, 25.13], [4.7, -11.02, 24.04], [-1.54, -2.81, 23.1], [-3.45, -3.95, 22.3], [4.91, -9.01, 22.37], [3.08, -10.29, 21.49], [2.63, -8.29, 34.43], [0.72, -9.43, 33.59], [-0.84, -6.92, 33.48], [-2.71, -8.07, 32.61], [0.79, -7.52, 31.79], [1.36, -9.67, 30.72], [-1.35, -6.71, 30.64], [-0.78, -8.86, 29.76], [2.64, -8.3, 28.89], [0.69, -9.43, 27.92], [-0.74, -6.92, 27.86], [-2.69, -8.04, 26.89], [0.74, -7.5, 26.03], [1.31, -9.63, 25.08], [-1.4, -6.72, 25.03], [-0.8, -8.84, 23.91], [2.71, -8.29, 23.27], [0.9, -9.38, 22.19], [-0.74, -6.85, 22.19], [-2.68, -8.13, 21.49], [-2.9, -6.11, 34.43], [-4.81, -7.25, 33.59], [3.3, -12.38, 33.48], [1.43, -13.53, 32.61], [-4.74, -5.34, 31.79], [-4.16, -7.48, 30.72], [2.79, -12.17, 30.64], [-6.31, -6.68, 29.76], [-2.89, -6.12, 28.89], [-4.83, -7.24, 27.92], [3.41, -12.38, 27.86], [1.46, -13.5, 26.89], [-4.8, -5.29, 26.04], [-4.23, -7.44, 25.15], [2.73, -12.12, 24.99], [-6.35, -6.65, 24.1], [-2.87, -6.06, 23.18], [-4.77, -7.27, 22.37], [3.38, -12.5, 22.15], [1.45, -13.48, 21.27]], "relaxed_positions_A": [[-1.94, -5.96, 6.53], [7.74, -8.09, 6.89], [5.8, -10.21, 7.31], [-3.87, -5.2, 8.62], [-5.8, -7.65, 9.14], [-1.93, -2.46, 9.54], [-1.93, -5.1, 10.84], [-3.87, -7.19, 11.56], [5.8, -9.4, 11.63], [-3.87, -5.88, 14.18], [5.8, -8.09, 14.26], [-1.95, -2.55, 14.96], [-1.94, -5.19, 16.31], [-3.88, -7.63, 16.69], [5.76, -10.16, 17.14], [-3.94, -5.16, 18.52], [-1.87, -7.07, 19.28], [-1.96, -1.86, 19.18], [1.93, -5.96, 6.53], [-7.74, -8.09, 6.89], [-0.0, -2.58, 7.31], [0.0, -5.2, 8.62], [-1.94, -7.65, 9.14], [1.94, -2.46, 9.54], [1.93, -5.1, 10.84], [0.0, -7.19, 11.56], [0.0, -1.76, 11.63], [0.0, -5.88, 14.18], [0.0, -0.45, 14.26], [1.92, -2.55, 14.9], [1.99, -5.19, 16.27], [0.03, -7.64, 16.74], [0.03, -2.47, 17.11], [0.09, -5.08, 18.46], [1.88, -7.09, 19.67], [2.04, -1.76, 19.14], [-5.81, -5.96, 6.53], [3.87, -8.09, 6.89], [1.93, -10.21, 7.31], [1.94, -12.84, 8.62], [-0.0, -0.01, 9.14], [3.87, -10.1, 9.54], [-5.8, -5.1, 10.84], [-7.74, -7.19, 11.56], [1.93, -9.4, 11.63], [1.93, -13.52, 14.18], [1.93, -8.09, 14.26], [3.84, -10.19, 14.96], [-5.8, -5.2, 16.27], [-7.75, -7.65, 16.73], [1.86, -10.15, 17.14], [1.92, -12.79, 18.43], [-5.89, -7.09, 19.82], [3.78, -9.41, 19.12], [5.8, -5.96, 6.53], [-3.87, -8.09, 6.89], [-5.81, -10.21, 7.31], [3.87, -5.2, 8.62], [1.93, -7.65, 9.14], [-3.87, -10.1, 9.54], [5.8, -5.1, 10.84], [3.87, -7.19, 11.56], [-5.8, -9.4, 11.63], [3.87, -5.88, 14.18], [-5.8, -8.09, 14.26], [-3.83, -10.2, 14.94], [5.8, -5.22, 16.32], [3.85, -7.64, 16.73], [-5.8, -10.17, 17.04], [3.89, -5.15, 18.54], [5.86, -7.26, 19.57], [-3.94, -9.31, 19.11], [-0.0, -13.6, 6.53], [-0.0, -8.09, 6.89], [-1.94, -10.21, 7.31], [-1.93, -12.84, 8.62], [5.8, -7.65, 9.14], [0.0, -10.1, 9.54], [0.0, -12.74, 10.84], [7.74, -7.19, 11.56], [-1.93, -9.4, 11.63], [-1.93, -13.52, 14.18], [-1.93, -8.09, 14.26], [-0.02, -10.19, 14.96], [-0.04, -12.86, 16.31], [7.72, -7.67, 16.77], [-1.91, -10.13, 17.18], [-1.94, -12.82, 18.56], [0.0, -14.88, 19.67], [0.0, -9.37, 19.29], [1.27, -11.55, 34.46], [-0.64, -12.68, 33.62], [-2.2, -10.18, 33.51], [-4.06, -11.32, 32.65], [-0.56, -10.77, 31.83], [0.01, -12.92, 30.76], [-2.7, -9.97, 30.67], [-2.13, -12.12, 29.79], [1.29, -11.55, 28.92], [-0.66, -12.68, 27.95], [-2.09, -10.18, 27.89], [-4.04, -11.3, 26.92], [-0.6, -10.75, 26.07], [-0.06, -12.9, 25.16], [-2.75, -9.94, 25.16], [-2.19, -12.11, 24.06], [1.25, -11.5, 23.2], [-0.59, -12.74, 22.28], [-2.17, -10.29, 22.37], [-4.11, -11.26, 21.34], [-4.25, -9.36, 34.46], [3.51, -2.86, 33.62], [-7.73, -7.99, 33.51], [0.08, -1.5, 32.65], [-6.09, -8.59, 31.83], [-5.52, -10.74, 30.76], [-8.23, -7.78, 30.67], [2.01, -2.29, 29.79], [-4.24, -9.37, 28.92], [3.49, -2.86, 27.95], [-7.62, -7.99, 27.89], [0.11, -1.48, 26.92], [-6.15, -8.58, 26.09], [-5.6, -10.71, 25.19], [-8.3, -7.78, 25.11], [1.89, -2.27, 24.02], [-4.24, -9.37, 23.31], [3.55, -2.82, 22.39], [-7.58, -7.89, 22.25], [0.19, -1.56, 21.48], [-0.11, -14.82, 34.46], [7.66, -8.32, 33.62], [6.09, -5.81, 33.51], [4.23, -6.96, 32.65], [7.73, -6.41, 31.83], [8.3, -8.55, 30.76], [5.59, -5.6, 30.67], [6.16, -7.75, 29.79], [-0.1, -14.83, 28.92], [7.63, -8.31, 27.95], [6.2, -5.81, 27.89], [4.25, -6.93, 26.92], [7.68, -6.38, 26.08], [8.23, -8.53, 25.16], [5.52, -5.56, 25.07], [6.15, -7.67, 24.09], [-0.04, -14.79, 23.27], [7.76, -8.18, 22.29], [6.14, -5.76, 22.18], [4.16, -6.93, 21.48], [4.04, -5.0, 34.46], [2.13, -6.13, 33.62], [0.57, -3.63, 33.51], [-1.3, -4.78, 32.65], [2.2, -4.22, 31.83], [2.78, -6.37, 30.76], [0.06, -3.42, 30.67], [0.63, -5.57, 29.79], [4.05, -5.0, 28.92], [2.11, -6.13, 27.95], [0.68, -3.63, 27.89], [-1.27, -4.75, 26.92], [2.13, -4.19, 26.07], [2.68, -6.34, 25.17], [-0.03, -3.38, 25.1], [0.53, -5.53, 24.08], [4.0, -4.97, 23.23], [2.09, -6.19, 22.34], [0.53, -3.73, 22.22], [-1.41, -4.76, 21.22], [-1.49, -2.81, 34.46], [-3.4, -3.95, 33.62], [4.71, -9.09, 33.51], [2.85, -10.23, 32.65], [6.35, -9.68, 31.83], [-2.75, -4.19, 30.76], [4.21, -8.88, 30.67], [4.78, -11.03, 29.79], [-1.48, -2.82, 28.92], [-3.42, -3.95, 27.95], [4.82, -9.09, 27.89], [2.87, -10.21, 26.92], [6.32, -9.67, 26.09], [-2.83, -4.18, 25.2], [4.16, -8.86, 25.18], [4.72, -11.0, 24.07], [-1.49, -2.76, 23.19], [-3.36, -3.92, 22.38], [4.93, -8.99, 22.41], [3.09, -10.21, 21.53], [2.66, -8.27, 34.46], [0.75, -9.41, 33.62], [-0.82, -6.9, 33.51], [-2.68, -8.05, 32.65], [0.82, -7.5, 31.83], [1.39, -9.64, 30.76], [-1.32, -6.69, 30.67], [-0.75, -8.84, 29.79], [2.67, -8.28, 28.92], [0.72, -9.41, 27.95], [-0.71, -6.9, 27.89], [-2.66, -8.02, 26.92], [0.75, -7.49, 26.07], [1.32, -9.63, 25.15], [-1.39, -6.7, 25.06], [-0.79, -8.82, 23.96], [2.75, -8.24, 23.33], [0.96, -9.32, 22.25], [-0.71, -6.85, 22.17], [-2.65, -8.14, 21.53], [-2.87, -6.09, 34.46], [-4.78, -7.22, 33.62], [3.33, -12.36, 33.51], [1.46, -13.51, 32.65], [-4.71, -5.31, 31.83], [-4.13, -7.46, 30.76], [2.82, -12.15, 30.67], [-6.28, -6.66, 29.79], [-2.86, -6.1, 28.92], [-4.8, -7.22, 27.95], [3.44, -12.36, 27.89], [1.49, -13.48, 26.92], [-4.77, -5.29, 26.08], [-4.22, -7.44, 25.18], [2.75, -12.11, 25.06], [-6.34, -6.63, 24.11], [-2.85, -6.06, 23.21], [-4.76, -7.25, 22.36], [3.44, -12.41, 22.21], [1.51, -13.39, 21.34]], "largest_force_eV_per_A": 0.046}, "run_times": ["structure search with the learned potential PET-MAD and D3 (230 atoms): 379 s on 16 vCPUs (AMD EPYC).", "r²SCAN+rVV10 relaxation of a slab in our DFT code, 3 runs (90 to 230 atoms): 128 to 765 s each on 16 vCPUs (AMD EPYC).", "r²SCAN+rVV10 single point of a slab in our DFT code (230 atoms): 1,052 s on 60 vCPUs (AMD EPYC).", "r²SCAN+rVV10 single point of a slab in our DFT code, 2 runs (90 to 140 atoms): 171 to 270 s each on 16 vCPUs (AMD EPYC)."]}